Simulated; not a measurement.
{"formula": "Ba2RuIrGe2", "space_group": "P-4m2", "property": "orbital make-up of the electronic states", "method": {"name": "r²SCAN+rVV10, with Löwdin's projections of the states", "program": "our DFT code", "known_error": "In our tests on 61 crystals, our DFT code and VASP agreed within 0.05 eV on a centre and 1 point on a share nine times in ten, but another choice of orbitals often changes a share by 10 to 60% of itself, and typically moves a centre by 0.1 eV, or by 0.3 for an early metal's d and 0.7 for a metal's p."}, "notes": ["Our DFT code projects the states on free atoms' orbitals, made orthogonal by Löwdin's method, and our own script averages over energy, so counts and shares are approximate.", "A shell's centre is the mean energy of the middle 80% of its filled states, over all its element's atoms, and its marks are the means around their 10% and 90% points. Its count includes its share of the bonds, so a formally empty shell has one too.", "Energies are from the Fermi level, and states are counted down to −12 eV, or −17 for Ba 5p, Ge 4s and Ge 4p. A shell may have gaps between its marks, so its centre is a mean and needn't be a level. Weight in a distant band can pull a mark far out, and the centre too.", "Densities of states are of both spins, and are converged to about 5%, except beside narrow peaks and in dips. Those at the Fermi level are averaged over about 0.1 eV, so beside a steep edge they take in its tail.", "The rest of the states lies in shells that aren't named, such as most elements' outer s, or in no orbital, as between the atoms. Most metals' empty p shells aren't projected on, so their neighbours' counts and shares take in part of that weight.", "The empty d shell of Ba is projected on for the shares, and not for the counts.", "The d shell of Ba is wide enough to take in part of the neighbours' states, so its weight at the Fermi level can be too high.", "These states are calculated without spin–orbit coupling, which would split Ba 5p and Ir 5d."], "structure": {"cell": {"a": 4.318, "c": 8.261}, "sites": [["Ba", "2g", 0, 0.5, 0.3093], ["Ru", "1a", 0, 0, 0], ["Ir", "1b", 0.5, 0.5, 0], ["Ge", "2g", 0, 0.5, 0.8527]], "relaxed_in": "r²SCAN+rVV10", "starting_structure": "a calculated one from the Open Quantum Materials Database"}, "values": {"filled_shells": {"Ba 5p": {"electrons_per_atom": 5.9, "centre_eV": -14.03, "lower_mark_eV": -14.3, "upper_mark_eV": -13.4}, "Ru 4d": {"electrons_per_atom": 7.6, "centre_eV": -2.19, "lower_mark_eV": -4.7, "upper_mark_eV": -0.8}, "Ir 5d": {"electrons_per_atom": 8.2, "centre_eV": -2.97, "lower_mark_eV": -5.0, "upper_mark_eV": -1.2}, "Ge 4s": {"electrons_per_atom": 1.5, "centre_eV": -8.95, "lower_mark_eV": -10.2, "upper_mark_eV": -4.2}, "Ge 4p": {"electrons_per_atom": 3.2, "centre_eV": -3.15, "lower_mark_eV": -5.9, "upper_mark_eV": -1.0}}, "states_at_the_fermi_level_per_eV_per_atom": 0.54, "mean_states_per_eV_per_atom_in_ranges_from_the_fermi_level": {"−1.5 to 0 eV": 0.72, "−0.3 to 0 eV": 0.45, "0 to 0.3 eV": 0.64, "0 to 1.5 eV": 0.73}, "shares_at_the_fermi_level_percent": {"Ba 5d": 52, "Ru 4d": 15, "Ge 4p": 13, "Ir 5d": 8, "Ge 4s": 1, "the rest": 11}, "states_at_the_fermi_level_per_eV_per_atom_of_its_element": {"Ba 5d": 0.85, "Ru 4d": 0.48, "Ir 5d": 0.26, "Ge 4s": 0.016, "Ge 4p": 0.21}}, "ground_state": {"method": "r²SCAN+rVV10", "program": "our DFT code", "energy_above_hull_meV_per_atom": 2, "magnetic_order": "none"}, "notes_on_the_results": {"notes": ["Within 1.5 eV of the Fermi level the density of states, per eV and atom and averaged over about 0.1 eV, is highest (1.37) at +1.20 eV. Within 1.5 eV of the Fermi level it is lowest (0.17) at +0.90 eV."]}, "run_times": {"this_property": ["Our DFT code, r²SCAN+rVV10 single point with density of states, 2 runs (6 atoms, 320 k-points, 1,800-point k-mesh for the density of states): 21 to 32 s each on 16 vCPUs (AMD EPYC).", "Of these, the runs added for the analysis of the shells (methods run: r²SCAN+rVV10) used 8.5 vCPU-minutes.", "Of these, the runs added for the analysis of the Fermi level (methods run: r²SCAN+rVV10) used 5.6 vCPU-minutes.", "A calculation may also rest on runs that weren't added for it."]}}